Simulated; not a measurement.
{"formula": "Sr6Ta2O11", "space_group": "P1", "property": "electronic permittivity and Born charges", "method": {"name": "HSE06 perturbation theory, with the ions held, on the structure from r²SCAN", "program": "dft", "known_error": "In our tests of HSE06 on 19 crystals without moments, the electronic permittivity was typically 2% from the measured one, and at worst 35% too low."}, "notes": ["The indices and the reflectance, at normal incidence, hold well below the gap and above the vibrations, and the polarisability is by Clausius and Mossotti's relation. A single permittivity is a mean over directions, and the single index and the reflectance follow from the mean electronic permittivity. The principal indices are listed lowest first, and the birefringence is their spread.", "Tensors have x along a and y in the plane of a and b, and a Born tensor is that of the atom at its site's listed position, with a row for each direction of the field. An element's sites are numbered in the structure's order.", "The structure's stability wasn't tested in HSE06.", "The values leave out spin–orbit coupling.", "The remaining notes are on the crystal's structure and ground state.", "In a wide-gap oxide of Ti, V, Nb, Ta, Mo or W, the gap in r²SCAN is typically 0 to 15% below the measured edge of absorption, by our tests."], "values": {"electronic_permittivity": 3.46, "refractive_index": 1.86, "principal_refractive_indices": [1.849, 1.865, 1.869], "birefringence": 0.021, "reflectance_below_the_gap": 0.091, "electronic_polarisability_Å3_per_formula_unit": 31.6, "electronic_permittivity_tensor": [[3.44, 0.03, -0.01], [0.03, 3.46, 0], [-0.01, 0, 3.49]], "born_charges_e": [{"site": "Sr1", "mean": 2.72, "tensor": [[2.61, 0.05, -0.14], [0.21, 2.67, 0.12], [0.14, 0.04, 2.88]]}, {"site": "Sr2", "mean": 2.46, "tensor": [[2.65, 0.05, 0.02], [0, 2.53, 0.02], [-0.1, 0.02, 2.21]]}, {"site": "Sr3", "mean": 2.46, "tensor": [[2.67, 0, -0.11], [0.04, 2.5, 0.02], [-0.11, -0.12, 2.21]]}, {"site": "Sr4", "mean": 2.72, "tensor": [[2.61, -0.07, 0.13], [-0.23, 2.68, 0.11], [-0.13, 0.04, 2.88]]}, {"site": "Sr5", "mean": 2.44, "tensor": [[2.13, -0.21, -0.23], [-0.18, 2.32, -0.1], [-0.2, -0.11, 2.86]]}, {"site": "Sr6", "mean": 2.43, "tensor": [[2.43, -0.01, -0.06], [-0.04, 1.97, 0.22], [-0.03, 0.16, 2.89]]}, {"site": "Sr7", "mean": 2.73, "tensor": [[2.74, 0.1, -0.08], [-0.09, 2.56, -0.18], [-0.12, 0.1, 2.89]]}, {"site": "Sr8", "mean": 2.45, "tensor": [[2.56, -0.01, -0.08], [0.07, 2.59, 0.03], [0.04, 0.09, 2.21]]}, {"site": "Sr9", "mean": 2.45, "tensor": [[2.59, 0.02, 0.06], [-0.06, 2.56, 0.05], [-0.06, 0.09, 2.21]]}, {"site": "Sr10", "mean": 2.73, "tensor": [[2.59, -0.04, -0.2], [0.15, 2.7, 0.02], [0.06, -0.13, 2.89]]}, {"site": "Sr11", "mean": 2.43, "tensor": [[2.09, 0.18, 0.19], [0.22, 2.33, -0.14], [0.17, -0.09, 2.88]]}, {"site": "Sr12", "mean": 2.44, "tensor": [[2.13, 0.21, 0.21], [0.18, 2.32, -0.1], [0.17, -0.11, 2.86]]}, {"site": "Ta1", "mean": 4.7, "tensor": [[5.44, 0.89, -0.1], [0.89, 4.42, -0.03], [-0.29, -0.14, 4.23]]}, {"site": "Ta2", "mean": 5.94, "tensor": [[6.03, 0.11, -0.11], [0, 6.0, 0.02], [-0.07, 0.05, 5.79]]}, {"site": "Ta3", "mean": 4.73, "tensor": [[3.94, 0.01, -0.01], [0.01, 5.92, 0.18], [0, 0.38, 4.31]]}, {"site": "Ta4", "mean": 5.94, "tensor": [[6.03, -0.07, 0.08], [0.05, 5.99, -0.01], [0.08, -0.02, 5.79]]}, {"site": "O1", "mean": -2.14, "tensor": [[-2.83, 0, 0], [0, -1.9, -0.18], [0, -0.18, -1.68]]}, {"site": "O2", "mean": -2.43, "tensor": [[-2.89, 0.46, -0.78], [0.45, -1.9, 0.28], [-0.73, 0.25, -2.49]]}, {"site": "O3", "mean": -2.41, "tensor": [[-2.96, -0.42, 0.71], [-0.38, -1.88, 0.3], [0.65, 0.28, -2.4]]}, {"site": "O4", "mean": -2.48, "tensor": [[-1.9, 0.3, 0.19], [0.29, -3.03, -0.92], [0.15, -0.81, -2.5]]}, {"site": "O5", "mean": -2.46, "tensor": [[-2.54, 0.7, -0.65], [0.69, -2.43, 0.54], [-0.57, 0.47, -2.4]]}, {"site": "O6", "mean": -2.12, "tensor": [[-1.47, -0.18, 0.08], [-0.2, -2.1, -1.0], [0.12, -1.1, -2.79]]}, {"site": "O7", "mean": -2.39, "tensor": [[-2.94, -0.85, 0.35], [-0.75, -2.18, 0.51], [0.41, 0.52, -2.04]]}, {"site": "O8", "mean": -2.12, "tensor": [[-2.09, 0.17, -0.81], [0.18, -1.45, 0.54], [-0.88, 0.65, -2.8]]}, {"site": "O9", "mean": -2.47, "tensor": [[-2.65, -0.73, 0.6], [-0.8, -2.41, 0.56], [0.59, 0.56, -2.36]]}, {"site": "O10", "mean": -2.48, "tensor": [[-2.62, -0.73, 0.7], [-0.77, -2.46, 0.58], [0.6, 0.52, -2.36]]}, {"site": "O11", "mean": -2.11, "tensor": [[-1.76, 0.33, -0.84], [0.43, -1.77, 0.46], [-1.0, 0.43, -2.8]]}, {"site": "O12", "mean": -2.4, "tensor": [[-1.7, 0, -0.22], [-0.11, -3.45, -0.57], [-0.25, -0.62, -2.04]]}, {"site": "O13", "mean": -2.11, "tensor": [[-1.77, -0.34, 0.86], [-0.43, -1.77, 0.46], [1.0, 0.43, -2.81]]}, {"site": "O14", "mean": -2.47, "tensor": [[-2.63, 0.69, -0.61], [0.78, -2.41, 0.58], [-0.61, 0.57, -2.39]]}, {"site": "O15", "mean": -2.46, "tensor": [[-1.9, 0.35, 0.18], [0.31, -2.99, -0.87], [0.12, -0.8, -2.49]]}, {"site": "O16", "mean": -2.42, "tensor": [[-2.93, 0.39, -0.73], [0.35, -1.86, 0.32], [-0.69, 0.28, -2.46]]}, {"site": "O17", "mean": -2.47, "tensor": [[-3.01, -0.48, 0.87], [-0.43, -1.9, 0.38], [0.8, 0.33, -2.5]]}, {"site": "O18", "mean": -2.14, "tensor": [[-2.13, 0.42, 0.11], [0.42, -2.63, 0.05], [0.15, 0.06, -1.66]]}, {"site": "O19", "mean": -2.43, "tensor": [[-1.84, -0.3, -0.21], [-0.26, -3.03, -0.8], [-0.17, -0.75, -2.43]]}, {"site": "O20", "mean": -2.38, "tensor": [[-3.07, -0.68, 0.6], [-0.78, -2.05, 0.03], [0.66, 0.09, -2.03]]}, {"site": "O21", "mean": -2.4, "tensor": [[-1.7, -0.01, 0.22], [0.11, -3.45, -0.57], [0.25, -0.62, -2.04]]}, {"site": "O22", "mean": -2.47, "tensor": [[-1.88, -0.29, -0.17], [-0.31, -3.02, -0.94], [-0.15, -0.83, -2.52]]}]}, "structure": {"cell": {"a": 5.954, "b": 5.966, "c": 19.298, "alpha": 81.73, "beta": 82.44, "gamma": 60.07}, "sites": [["Sr", "1a", 0, 0, 0], ["Sr", "1a", 0.0256, 0.0806, 0.8167], ["Sr", "1a", 0.1771, 0.2619, 0.4031], ["Sr", "1a", 0.227, 0.3584, 0.2198], ["Sr", "1a", 0.3083, 0.3153, 0.031], ["Sr", "1a", 0.3883, 0.4431, 0.6894], ["Sr", "1a", 0.4731, 0.588, 0.5004], ["Sr", "1a", 0.5251, 0.634, 0.318], ["Sr", "1a", 0.6629, 0.7177, 0.9021], ["Sr", "1a", 0.6915, 0.7953, 0.7196], ["Sr", "1a", 0.8275, 0.8898, 0.53], ["Sr", "1a", 0.8763, 0.0434, 0.1891], ["Ta", "1a", 0.0281, 0.2448, 0.6099], ["Ta", "1a", 0.3413, 0.3997, 0.8602], ["Ta", "1a", 0.6735, 0.6795, 0.1099], ["Ta", "1a", 0.8482, 0.9567, 0.3596], ["O", "1a", 0.004, 0.6796, 0.1099], ["O", "1a", 0.0535, 0.5185, 0.796], ["O", "1a", 0.0815, 0.0699, 0.2971], ["O", "1a", 0.0965, 0.6712, 0.9241], ["O", "1a", 0.1481, 0.7036, 0.4169], ["O", "1a", 0.1602, 0.061, 0.5296], ["O", "1a", 0.1858, 0.4721, 0.5815], ["O", "1a", 0.2167, 0.1076, 0.6906], ["O", "1a", 0.2324, 0.1551, 0.9129], ["O", "1a", 0.4445, 0.6447, 0.8031], ["O", "1a", 0.4839, 0.8052, 0.0295], ["O", "1a", 0.5164, 0.0378, 0.1381], ["O", "1a", 0.5402, 0.5542, 0.1903], ["O", "1a", 0.5434, 0.2004, 0.3057], ["O", "1a", 0.5893, 0.1205, 0.7991], ["O", "1a", 0.6265, 0.2902, 0.925], ["O", "1a", 0.6256, 0.8415, 0.4226], ["O", "1a", 0.6985, 0.5753, 0.6103], ["O", "1a", 0.7523, 0.239, 0.4221], ["O", "1a", 0.8009, 0.0872, 0.6374], ["O", "1a", 0.8986, 0.3212, 0.0817], ["O", "1a", 0.9287, 0.6892, 0.2947]], "relaxed_in": "r²SCAN", "starting_structure": "a guess, made by putting other elements into another crystal's structure, and relaxing or resizing it with learned potentials"}, "ground_state": {"method": "r²SCAN", "program": "dft", "energy_above_hull_meV_per_atom": 0, "magnetic_order": "none"}, "run_times": {"this_property": ["HSE06 single point (38 atoms, 9 k-points): 82 s on 16 vCPUs (AMD EPYC).", "HSE06 DFPT permittivity and Born charges with their ground state (38 atoms, 9 k-points, further k-points of its own for the field's response): 5.5 min on 32 vCPUs (Intel Xeon).", "Together these used 3.3 vCPU-hours."]}}